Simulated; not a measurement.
{"formula": "MgAl2C2", "space_group": "P-3m1", "property": "point defect", "of": {"defect": "Dy on Mg's site"}, "method": {"name": "HSE06 supercell at one k-point, with the atoms held where r²SCAN left them after a search in PBEsol, and corrected for its size, with the 4f electrons of Dy held in the core, as many as Dy³⁺ has", "program": "VASP 6.6.1, with our DFT code for the band gap and the permittivities, and pydefect 0.10.1 for the correction", "known_error": "This sort of defect wasn't checked systematically, but donors' levels deeper than 0.1 eV were 0.3 eV from measured ones on average, and anion vacancies' 0.5 eV; any level at which the 4f shell of Dy gains or loses an electron is missing, and so is any charge that needs one."}, "notes": ["Charges from +1 to −3 were calculated, in a supercell of 90 atoms whose images lie 10.1 Å apart. There, at one mean-value k-point, away from Γ, VASP relaxed 20 defect structures with PBEsol, and then, with r²SCAN, the best at each charge that the defect held. A relaxation stops, often at its first step in the second functional, once it is predicted to gain under 4 meV more in the first or 8 meV in the second, and that gain is counted. One that runs out of steps may have up to 50 meV left. The size correction (after Kumagai and Oba) uses a static permittivity of 15 to 30 by axis.", "Only the nearest neighbours are listed, so longer bonds may be left out.", "The remaining notes are on the crystal's structure and ground state.", "The gap in r²SCAN is typically 20 to 30% too narrow, by our tests."], "caution": "Some of these results are doubtful; see the notes after them.", "values": {"host_band_gap_eV": 2.49, "stable_charges": [1, 0], "further_charges_may_be_stable": true, "transition_levels": [{"charges": "+1/0", "above_valence_band_eV": null, "below_conduction_band_eV": null}]}, "structure": {"cell": {"a": 3.373, "c": 5.785}, "sites": [["Mg", "1a", 0, 0, 0], ["Al", "2d", "1/3", "2/3", 0.3506], ["C", "2d", "1/3", "2/3", 0.7296]], "relaxed_in": "r²SCAN", "starting_structure": "a measured one from the Crystallography Open Database"}, "ground_state": {"method": "r²SCAN", "program": "our DFT code", "energy_above_hull_meV_per_atom": 0, "magnetic_order": "none"}, "notes_on_the_results": {"notes": ["VASP then ran HSE06 on three of the defect's structures and on the perfect cell, with the atoms held. Those are the states that were stable in r²SCAN or might become so, and the hybrid hasn't tested any other charge. The valence-band top is the perfect cell's highest level, moved by r²SCAN's step from its k-point to the true top, and the gap of 2.5 eV is HSE06's by our DFT code.", "As the Fermi level rises through the gap, the defect's charge goes from +1 to 0. (+1/0) isn't settled: at a charge of 0, the study in r²SCAN, with self-interaction taken out, traps its electron, and the hybrid binds it less than that study does, and by under 0.6 eV if at all, on a structure from that study. It isn't known whether the defect can turn negative.", "Counting from the valence-band top, the study from r²SCAN's energies, in the same gap, has (+1/0) at 2.09 eV. That study's energy at a charge of 0 isn't plain r²SCAN's, whose self-interaction tends to spread a carrier. The trapped electron's energy is taken from its orbital, as calculated in the same structure without that carrier. Not all of that study's levels are settled.", "At a charge of +1, it has 6 C at 2.51 Å and 6 Al at 2.88 Å, where Mg had 6 C at 2.50 Å and 6 Al at 2.81 Å.", "With self-interaction taken out, the study in r²SCAN traps an electron 0.40 eV from the conduction-band bottom, at a charge of 0. Methods can differ by half an eV or more on such a carrier, even on one structure.", "The 4f electrons of Dy are held in the core, so any band edge, level or trapping that they would bring is left out. At a charge of −1 the extra electrons spread widely from each of the search's usual starting structures that settled in PBEsol, whose conduction band lies too low. So four distorted starting structures were relaxed again at a k-point where that band lies 0.37 eV higher. The lowest structure that kept those electrons localised gave no such state back at the usual k-point, with its atoms held. A DX centre isn't ruled out.", "These further numbers aren't settled. A state at a charge of 0 isn't counted, since a carrier is bound less than in r²SCAN with its self-interaction taken out. If it is counted, then by HSE06's own states, at +1 and 0, (+1/0) lies 0.21 eV below the conduction-band bottom.", "No starting structure put a second electron into the first one's distortion, so a state with two may lie lower than any here, which would deepen its level or add one.", "HSE06 often makes so wide a gap too narrow, by a few tenths of an eV or, in the widest, by over 2 eV, so levels may lie further from one edge or both than is given, and one just inside the true gap may be missed."]}, "run_times": {"this_property": ["Our DFT code, r²SCAN single point (5 atoms, 196 k-points): 5 s on 4 vCPUs (AMD EPYC).", "Our DFT code, HSE06 single point with band energies (5 atoms, 196 k-points, bands at 3 k-points): 16 s on 16 vCPUs (AMD EPYC).", "Our DFT code, r²SCAN single point with band energies (5 atoms, 375 k-points, bands at 4 k-points): 3 s on 4 vCPUs (Intel Xeon 6975P-C).", "Our DFT code, r²SCAN DFPT Γ-point phonons, permittivity and Born charges with their ground state (5 atoms, 196 k-points, further k-points of its own for the field's response): 10 s on 4 vCPUs (AMD EPYC 9R45).", "pydefect, finite-size charge corrections, 32 runs: 1 to 6 s each on 4 vCPUs (AMD EPYC), summing to 1.7 min.", "Its runs, timed or not, include those on the perfect crystal, and the semilocal search for the defect's structures."]}}